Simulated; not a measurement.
{"formula": "SrZr(PO4)2", "space_group": "P-1", "property": "point defect", "of": {"defect": "O vacancy", "site": ["O", "2i", 0.3105, 0.8971, 0.5778]}, "method": {"name": "r²SCAN supercell at one k-point, searched from several starting structures in PBEsol, corrected for its size, and set against HSE06's band edges", "program": "VASP 6.6.1, with our DFT code for the band edges and the permittivity, and pydefect 0.10.1 for the correction", "known_error": "Seven anion vacancies' levels were 0.6 eV from measured ones on average; formation energies were 0.5 eV off for Schottky and Frenkel pairs, nearly all in halides, and a like calculation of neutral oxygen vacancies was 0.8 eV off."}, "notes": ["The remaining notes are on the crystal's structure and ground state.", "The gap in r²SCAN is typically 20 to 30% too narrow, by our tests."], "caution": "Some of these results are doubtful; see the notes after them.", "values": {"host_band_gap_eV": 6.1, "stable_charges": [2, 0], "further_charges_may_be_stable": true, "transition_levels": [{"charges": "+2/0", "above_valence_band_eV": 3.07, "below_conduction_band_eV": 3.03}], "formation_energy_with_fermi_level_at_valence_band_top_eV": {"+2": -4.92, "+1": -1.44, "0": 1.21}, "formation_energy_with_fermi_level_in_mid_gap_eV": 1.18, "growth_for_these_energies": {"favours_the_defect": "most", "chemical_potentials_from_elements_at_0_K_eV": {"O": -3.56}, "in_equilibrium_with": ["elemental P", "solid Sr₃(PO₄)₂ from the Materials Project", "solid SrZr₄(PO₄)₆ from the Materials Project", "solid ZrO₂ from the Materials Project"]}, "opposite_growth": {"chemical_potentials_from_elements_at_0_K_eV": {"O": -1.1}, "in_equilibrium_with": ["O₂ gas at 1000 K and 1 bar"], "adds_to_formation_energy_eV": 2.46}, "capture_of_a_carrier": {"charge_before": 1, "captures": "electron", "zero_phonon_line_eV": 3.44, "relaxation_energy_eV": 1.67, "mean_phonon_energy_meV": 79, "huang_rhys_factor": 21.1, "classical_barrier_to_nonradiative_capture_eV": 0.47, "emission_peak_if_radiative_eV": 1.77, "emission_width_at_300_K_eV": 0.9}}, "structure": {"cell": {"a": 5.143, "b": 7.753, "c": 7.911, "alpha": 92.6, "beta": 95.97, "gamma": 90.35}, "sites": [["Sr", "2i", 0.1988, 0.0241, 0.2705], ["Zr", "2i", 0.1614, 0.5268, 0.2224], ["P", "2i", 0.2847, 0.2492, 0.872], ["P", "2i", 0.2995, 0.7098, 0.6251], ["O", "2i", 0.0617, 0.6858, 0.7281], ["O", "2i", 0.0878, 0.2574, 0.7091], ["O", "2i", 0.192, 0.4175, 0.9663], ["O", "2i", 0.2387, 0.0872, 0.961], ["O", "2i", 0.2697, 0.5803, 0.4732], ["O", "2i", 0.3105, 0.8971, 0.5778], ["O", "2i", 0.4301, 0.7266, 0.1679], ["O", "2i", 0.4518, 0.3335, 0.2594]], "relaxed_in": "r²SCAN", "starting_structure": "a calculated one from the Materials Project"}, "ground_state": {"method": "r²SCAN", "program": "our DFT code", "energy_above_hull_meV_per_atom": 5, "magnetic_order": "none"}, "notes_on_the_results": {"notes": ["Charges from +2 to 0 were calculated, in a supercell of 96 atoms whose images lie 10.8 Å apart. There, at one mean-value k-point, away from Γ, VASP relaxed eight defect structures with PBEsol, and then, with r²SCAN, the best at each charge that the defect held. A relaxation stops, often at its first step in the second functional, once it is predicted to gain under 4 meV more in the first or 8 meV in the second, and that gain is counted. One that runs out of steps may have up to 50 meV left. The size correction (after Kumagai and Oba) uses a static permittivity of 8.6 to 11.8 by axis. Of three sites it is on the one that is lowest at a charge of +2, by 0.27 and 1.79 eV in PBEsol. Its other charges were started only there, and on another site its levels may differ. Of the eight sites that O has, only three were calculated.", "Aligned by the mean electrostatic potential, HSE06's valence-band top lies 0.82 eV below r²SCAN's, and its conduction-band bottom 0.43 eV above r²SCAN's, whose gap is 4.85 eV with the supercell's settings. Unless it is said below, a deep level stays put while those edges move, so its depth changes by that edge's shift.", "The level (+2/0) takes more than one electron at once (negative U), and there the charge +1 lies 0.41 eV higher.", "At a charge of +2, one O atom nearby moves 1.3 Å towards the site, and then has 2 P at 1.65 Å, while one other O atom moves 0.9 Å away from the site. At a charge of 0, its nearest P (at first 1.52 Å away) moves about 0.15 Å inwards.", "These energies put the crystal 5 meV per atom above its competing phases of other formulas, which is within the functional's error, so it is taken as level with them, which narrows the chemical potentials' range or fixes them.", "At a charge of +1 the defect can capture an electron from the conduction-band bottom, which frees 3.44 eV. The atoms then move, by 2.8 amu^½ Å in mass-weighted distance, and give 1.67 eV to phonons, so the emission peaks at 1.77 eV. Of that relaxation, 0.40 eV is the correction for the cell's size, mostly for the ions' polarisation beyond it. The motion and its forces are only those within the cell. By the forces that set off that motion, the phonons' mean energy is 79 meV, and so the Huang–Rhys factor is 21. That makes the band 0.86 eV wide at half its height in the cold, and 0.90 eV at 300 K. The two states' parabolas cross 0.47 eV up, which is the classical barrier to capture without light. Any error in HSE06's gap passes into these energies. This capture is at the level (+1/0), 2.66 eV above the valence-band top and 3.44 eV below the conduction-band bottom. That isn't among the levels above, since the state at a charge of +1 misses being stable by 0.41 eV where it comes nearest. In that state, with one unpaired electron and 76% of the atoms' spin on one P and two O, its nearest P (at first 1.52 Å away) moves about 0.05 Å outwards. Stiff modes rule the phonons' mean energy, so the Huang–Rhys factor is a lower bound. The electron is taken from its band's edge, though by this method it first traps itself in this crystal, by 0.94 eV, which would lower the zero-phonon line by as much. In our tests in GaN, this method's emission peaks were 0.15 to 0.9 eV too low.", "No run was made at a negative charge, since the search stops where PBEsol shows no level of the defect's own for more electrons, so such a state isn't ruled out.", "O₂ is taken as no richer than at 1000 K and 1 bar, and all else is at 0 K. With the Fermi level less than 2.46 eV above the valence-band top its energy is below zero, so it would form until it had pushed the Fermi level back.", "Only the nearest neighbours are listed, so longer bonds may be left out. HSE06 often makes so wide a gap too narrow, by a few tenths of an eV or, in the widest, by over 2 eV, so levels may lie further from one edge or both than is given, and one just inside the true gap may be missed. The edges' error also passes into the formation energies of charged states, and of those with a shallow or localised carrier."]}, "run_times": {"this_property": ["Our DFT code, r²SCAN single point (24 atoms, 36 k-points): 18 s on 4 vCPUs (Intel Xeon).", "Our DFT code, HSE06 single point with band energies (24 atoms, 16 k-points, bands at 2 k-points): 95 s on 16 vCPUs (AMD EPYC).", "Our DFT code, r²SCAN single point with band energies (24 atoms, 64 k-points, bands at 4 k-points): 11 s on 16 vCPUs (AMD EPYC).", "Our DFT code, r²SCAN DFPT Γ-point phonons, permittivity and Born charges with their ground state (24 atoms, 36 k-points, further k-points of its own for the field's response): 63 s on 16 vCPUs (AMD EPYC).", "pydefect, finite-size charge corrections, 9 runs: 2 to 4 s each on 4 vCPUs (AMD EPYC), summing to 22 s.", "Its runs, timed or not, include those on the perfect crystal, and any on an element, but not those behind its hull of competing phases."]}}